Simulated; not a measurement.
{"formula": "K2TlYF6", "space_group": "R3", "property": "relaxed structure and formation energy", "method": {"name": "r²SCAN", "program": "our DFT code", "known_error": "On oxides and halides in our tests, it missed measured formation enthalpies by 0.07 eV per atom and volumes by 1% on average. Its competing phases and elements may have used any of our builds. Put on one zero, their energies agreed within 0.13 meV per atom in nine of ten, but about one magnetic run in fifty ended in another state."}, "notes": ["A learned potential took the relaxation's first steps, and DFT finished it. No distortion of lower symmetry was looked for, except any that an order of spins or orbitals brings, so the crystal may be unstable against one.", "The values with spin–orbit coupling rest on a further run, with no atom moved. All the others leave it out. In our tests on six compounds, our DFT code and VASP differed by 0.01 eV per atom on average in the coupling's effect on the formation energy.", "The hull is built from a list of measured and predicted phases of these elements, in the same method. Most of those were relaxed by a learned potential and then loosely by DFT, which in a few left the potential's cell as it was.", "In our tests the cohesive energies of 22 transition metals missed by 0.4 eV per atom on average, and a compound carries its elements' errors in proportion.", "Without spin–orbit coupling, which lowers free atoms of Tl, Pb, Bi and Po, the cohesive energy is too high.", "A label such as K1 counts that element's sites, in the structure's order.", "The formation energy is relative to bcc K, hcp Tl, hcp Y (ferromagnetic in r²SCAN, unlike the real metal; the moments lower that metal by about 40 meV per Y atom) and F₂ molecules.", "The gap of a halide in r²SCAN is typically 25 to 35% too narrow, by our tests.", "With spin–orbit coupling a gap in r²SCAN is usually too narrow, so it needn't be nearer the real one than the gap without."], "structure": {"cell": {"a": 6.495, "c": 16.553}, "sites": [["K", "3a", 0, 0, 0], ["K", "3a", 0, 0, 0.4904], ["Tl", "3a", 0, 0, 0.2201], ["Y", "3a", 0, 0, 0.707], ["F", "9b", 0.0237, 0.3968, 0.4375], ["F", "9b", 0.0794, 0.6764, 0.2888]], "relaxed_in": "r²SCAN", "before_relaxation": {"source": "a calculated one from the Alexandria database", "space_group": "R3", "cell": {"a": 6.581, "c": 16.89}, "sites": [["K", "3a", 0, 0, 0], ["K", "3a", 0, 0, 0.4909], ["Tl", "3a", 0, 0, 0.2199], ["Y", "3a", 0, 0, 0.7069], ["F", "9b", 0.0268, 0.3977, 0.4379], ["F", "9b", 0.0797, 0.6792, 0.29]]}}, "values": {"formation_energy_eV_per_atom": -3.329, "energy_above_hull_meV_per_atom": 62, "cohesive_energy_eV_per_atom": 4.65, "band_gap_eV": 5.49, "gap_is_direct": true, "least_direct_gap_eV": 5.49, "density_g_per_cm3": 4.0, "volume_Å3_per_atom": 20.16, "magnetic_order": "none", "formation_energy_with_spin_orbit_eV_per_atom": -3.31, "band_gap_with_spin_orbit_eV": 5.2, "least_direct_gap_with_spin_orbit_eV": 5.2, "dimensions_of_bonding": 3, "is_polar": true, "nearest_neighbours_Å": {"Y–F": 2.17, "K–F": 2.59, "Tl–F": 2.66}, "neighbours": {"K1": "6 F (3 at 2.59 and 3 at 2.75 Å)", "K2": "6 F (3 at 2.65 and 3 at 2.75 Å)", "Tl": "6 F (3 at 2.66 and 3 at 2.88 Å) [TlF₆ octahedron, angles 80 to 103°]", "Y": "6 F (3 at 2.17 and 3 at 2.19 Å) [YF₆ octahedron, angles 83 to 98°]", "F1": "1 Y at 2.17 Å, 2 K at 2.65 and 2.75 Å and 1 Tl at 2.88 Å", "F2": "1 Y at 2.19 Å, 2 K at 2.59 and 2.75 Å and 1 Tl at 2.66 Å"}, "shortest_distances_of_other_pairs_Å": {"K–Y": 3.59, "K–Tl": 3.64}, "lowest_mixture_of_other_formulas": [{"formula": "K2YF5", "space_group": "Pnma", "share_of_atoms": 0.8, "formation_energy_eV_per_atom": -3.769, "structure_is_from": "the Materials Project"}, {"formula": "TlF", "space_group": "Pbcm", "share_of_atoms": 0.2, "formation_energy_eV_per_atom": -1.882, "structure_is_from": "the Materials Project"}], "energy_above_that_mixture_meV_per_atom": 62}, "notes_on_the_results": {"notes": ["Through its 6 F, Tl shares corners with 6 Y. Through its 6 F, Y shares corners with 6 Tl. That count leaves out K.", "Another structure of this formula, one from the Materials Project in space group Fm-3m, lies 98 meV per atom above the crystal.", "No moments survive from a start with parallel spins.", "The band gap is direct, at the zone-boundary point k = (0, 0, 1.5). The valence bands are as high at the zone-boundary point k = (0.5, 0, 0.5), to within 0.01 eV. Here k is in the reciprocal axes of the conventional cell."]}, "run_times": {"relaxation_and_ground_state": ["The learned potential PET-MAD, first guess at the structure, which DFT may not use (10 atoms): 15 s on 4 vCPUs (Intel Xeon).", "Our DFT code, r²SCAN single point, 3 runs (10 atoms): from 10 s (3×3×3 k-mesh) to 18 s (6×6×6 k-mesh) on 4 vCPUs (Intel Xeon), summing to 44 s.", "Our DFT code, r²SCAN relaxation (10 atoms, 4×4×4 k-mesh, 5 steps): 17 s on 4 vCPUs (Intel Xeon).", "Our DFT code, r²SCAN single point with band energies, 3 runs (10 atoms, 4×4×4 k-mesh): from 18 s (bands at 22 k-points) to 21 s (bands at 49 k-points) on 4 vCPUs (Intel Xeon), summing to 58 s.", "Our DFT code, r²SCAN+SOC single point with band energies (10 atoms, 3×3×3 k-mesh, bands at 8 k-points): 13 s on 4 vCPUs (Intel Xeon).", "Our DFT code, r²SCAN+SOC single point with band energies (10 atoms, 3×3×3 k-mesh, with a search for the band edges over many further k-points): 9 s on 16 vCPUs (Intel Xeon).", "Together these used 12 vCPU-minutes."]}}